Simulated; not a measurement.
{"material": "amorphous Hf₅₄La₄₆ oxide", "family": "optical oxide films and glasses", "design": {"base": "Hf", "second": "La", "second_percent": 46, "third": null, "third_percent": 0, "fourth": null, "fourth_percent": 0}, "nominal_atomic_percent": {"Hf": 19.49, "La": 16.61, "O": 63.9}, "method": "One cell of this glass, which learned potentials quenched from the melt and DFT then relaxed. One cell's values scatter about the glass's. Springs kept the hot anions from pairing. So fast a quench leaves more disorder than a real glass has, and the composition may really crystallise or unmix. VASP then calculated the cells in r²SCAN+rVV10 at one k-point, without spin. A cell counts as relaxed if no force is over 0.15 eV/Å. A learned potential proposes how the ions follow a strain or a field, and directions in which it slides are pinned. That can leave one cell's modulus a fifth too high. The moduli are Voigt's averages, an upper bound. Neighbours are counted within 1.32 times the cation's usual distance to its three nearest anions, and their means are over the cations. The mean bond length averages each kind of bond's median. The formation energy is from the elements' crystals and molecules, whose runs had their own cutoff and k-meshes, with no correction. The electrons' responses are plain r²SCAN's. The spectrum is of independent electrons on a finer mesh, with the empty bands raised by HSE06's shift. Tauc's line is fitted where α is 30,000 to 200,000 per cm, and no gap is given where it ends well below the cells' lowest transitions. The index is at 633 nm, from ε∞ in a finite field, with that spectrum's dispersion.", "check_against_measurements": {"summary": "Against measurements on dense films and bulk glasses of oxides and oxynitrides, this method's mean error, and its root-mean-square error in a change, were: density 1% low and 5% (45 cases); Young's modulus 18% low and 21% (29 cases); index 1% high and 3% (34 cases); dielectric constant κ 3% low and 37% (76 cases); Tauc gap 13% low and 23% (31 cases, and 1 with no value). Over amorphous materials of all sorts, they were 1% high and 2% for 50 bond lengths, and 1% high and 13% for 53 coordination numbers. No formation energy or thermal conductivity was compared.", "properties": {"density": {"bar": "met", "least_change_taken_as_resolved": "12%"}, "Young's modulus": {"bar": "missed, with an error in a change of 21% (23% among films), against a bar of 11% and 64% for predicting no change", "least_change_taken_as_resolved": "26%"}, "refractive index": {"bar": "missed, with an error in a change of 4.1% among films, against a bar of 3.5% and 19% for predicting no change", "least_change_taken_as_resolved": "7%"}, "dielectric constant κ": {"bar": "missed, with an error in a change of 37% (45% among films), against a bar of 15% and 90% for predicting no change", "least_change_taken_as_resolved": "57%"}, "Tauc gap": {"bar": "missed, with an error in a change of 23%, against a bar of 9% and 39% for predicting no change", "least_change_taken_as_resolved": "26%"}, "mean bond length": {"bar": "missed, with an error in a change of 2.7% among films, against a bar of 2% and 22% for predicting no change", "least_change_taken_as_resolved": "4%"}, "mean coordination number": {"bar": "missed, with an error in a change of 13% (15% among films), against a bar of 10% and 69% for predicting no change", "least_change_taken_as_resolved": "17%"}}}, "known_limit": "In the comparison with measurements, five of nine films with much La or Zr had a calculated κ of 1.6 to 1.8 times the measured one, though two of LaLuO₃ had a third too little. So a rise in κ that comes from adding either may not be real.", "atoms_in_the_cell": {"Hf": 19, "La": 16, "O": 62}, "density_g_per_cm3": 7.665, "youngs_modulus_gpa": 103.372, "mean_coordination": 6.514, "mean_bond_length_angstrom": 2.303, "formation_energy_ev_per_atom": -3.729, "static_dielectric_constant": 22.517, "refractive_index": 2.054, "tauc_gap_ev": 5.444, "bulk_modulus_gpa": 88.985, "shear_modulus_gpa": 39.564, "electronic_dielectric_constant": 4.095, "hse06_gap_between_levels_at_gamma_ev": 5.301, "failures": [], "structure_from_the_learned_potential": {"cubic_cell_side_angstrom": 11.328, "positions_angstrom": {"Hf": [[0.818, 2.302, 11.234], [8.158, 5.688, 1.666], [7.676, 4.856, 4.715], [10.615, 9.527, 10.362], [0.172, 10.338, 2.098], [10.02, 7.304, 7.124], [8.03, 1.97, 0.266], [3.533, 4.401, 6.955], [7.666, 7.069, 10.145], [4.802, 7.037, 10.787], [9.701, 10.973, 5.491], [6.239, 6.608, 7.187], [9.871, 1.242, 8.319], [5.466, 4.247, 1.1], [4.384, 9.467, 2.358], [2.04, 3.988, 3.475], [6.653, 1.071, 3.833], [4.65, 10.317, 7.002], [3.873, 1.804, 5.389]], "La": [[3.428, 1.301, 1.936], [0.187, 3.881, 6.647], [10.265, 2.342, 2.854], [1.9, 9.518, 4.898], [7.587, 9.821, 1.039], [5.014, 0.81, 10.157], [7.553, 8.473, 4.476], [9.85, 4.271, 9.734], [7.067, 2.376, 7.145], [2.051, 5.598, 0.566], [1.962, 7.326, 7.913], [2.58, 9.645, 10.833], [7.735, 9.887, 8.391], [1.849, 0.754, 8.143], [4.449, 6.382, 3.657], [10.869, 6.644, 3.756]], "O": [[9.062, 5.999, 11.155], [11.126, 0.432, 6.837], [5.308, 2.347, 0.641], [6.486, 6.288, 0.545], [0.035, 8.917, 3.553], [2.394, 10.323, 2.54], [5.588, 0.532, 5.648], [3.094, 0.054, 6.041], [3.313, 4.616, 5.002], [0.114, 2.157, 9.221], [6.346, 6.538, 5.048], [9.539, 2.997, 7.32], [9.521, 10.972, 9.438], [2.601, 1.589, 10.619], [0.875, 10.569, 9.649], [9.15, 4.656, 3.113], [0.598, 4.329, 10.718], [6.006, 6.243, 9.199], [3.124, 8.909, 6.798], [0.742, 0.835, 1.346], [8.321, 2.26, 9.51], [1.449, 3.34, 1.632], [4.324, 10.661, 0.543], [7.509, 3.867, 0.608], [6.182, 8.564, 2.633], [9.845, 10.376, 0.962], [9.347, 9.145, 6.189], [8.013, 10.833, 4.341], [2.969, 7.414, 10.032], [1.661, 5.97, 2.872], [3.924, 7.763, 1.199], [0.41, 7.353, 5.985], [0.616, 8.944, 0.54], [7.103, 0.251, 11.04], [4.762, 2.804, 7.066], [10.007, 2.453, 0.448], [10.89, 8.248, 8.733], [6.044, 0.025, 8.205], [5.421, 11.157, 2.821], [6.997, 4.759, 6.706], [4.286, 6.249, 7.112], [3.815, 4.471, 2.267], [8.011, 1.434, 2.25], [0.218, 4.009, 4.311], [7.66, 2.787, 4.824], [10.749, 0.231, 3.82], [3.787, 8.549, 4.067], [2.272, 2.66, 6.635], [3.651, 10.681, 8.783], [8.698, 8.723, 10.501], [6.519, 5.054, 2.902], [4.237, 5.08, 11.068], [8.75, 7.359, 2.594], [6.082, 8.777, 6.823], [5.018, 2.271, 3.762], [8.508, 0.434, 6.937], [10.507, 5.574, 7.957], [2.426, 2.021, 3.926], [9.058, 6.307, 5.409], [6.178, 8.537, 10.48], [8.102, 7.309, 8.128], [1.922, 5.026, 7.842]]}}, "structure_relaxed_by_dft": {"cubic_cell_side_angstrom": 11.269, "positions_angstrom": {"Hf": [[0.791, 2.307, 11.136], [8.146, 5.742, 1.661], [7.624, 4.819, 4.69], [10.537, 9.506, 10.384], [0.252, 10.341, 2.132], [9.935, 7.275, 7.135], [7.866, 1.947, 0.221], [3.507, 4.332, 6.974], [7.652, 7.056, 10.106], [4.795, 6.962, 10.652], [9.674, 10.874, 5.408], [6.19, 6.541, 7.187], [9.827, 1.188, 8.228], [5.515, 4.239, 1.079], [4.367, 9.417, 2.319], [2.035, 3.972, 3.47], [6.632, 1.066, 3.8], [4.628, 10.254, 6.954], [3.85, 1.82, 5.329]], "La": [[3.398, 1.32, 1.879], [0.126, 3.906, 6.627], [10.212, 2.395, 2.763], [1.907, 9.488, 4.915], [7.657, 9.936, 1.309], [4.969, 0.822, 10.071], [7.466, 8.406, 4.542], [9.703, 4.203, 9.746], [7.024, 2.325, 7.101], [2.06, 5.553, 0.555], [1.907, 7.245, 7.891], [2.562, 9.531, 10.729], [7.611, 9.871, 8.523], [1.853, 0.779, 8.094], [4.403, 6.348, 3.602], [10.821, 6.637, 3.779]], "O": [[9.083, 6.046, 11.123], [11.096, 0.353, 6.792], [5.555, 2.325, 0.579], [6.472, 6.341, 0.539], [11.265, 8.973, 3.636], [2.401, 10.315, 2.599], [5.571, 0.516, 5.558], [3.094, 0.065, 6.004], [3.398, 4.494, 4.993], [0.1, 2.164, 9.129], [6.266, 6.446, 5.044], [9.449, 2.957, 7.287], [9.458, 10.923, 9.413], [2.632, 1.716, 10.54], [0.842, 10.591, 9.675], [9.117, 4.677, 3.088], [0.552, 4.323, 10.678], [6.085, 6.033, 9.18], [3.083, 8.856, 6.803], [0.838, 0.852, 1.31], [8.174, 2.196, 9.416], [1.34, 3.348, 1.655], [4.204, 10.634, 0.527], [7.574, 3.933, 0.561], [6.145, 8.498, 2.646], [9.872, 10.426, 0.981], [9.339, 9.047, 6.092], [7.999, 10.722, 4.213], [2.905, 7.269, 9.999], [1.744, 5.976, 2.917], [3.944, 7.731, 1.146], [0.392, 7.217, 5.985], [0.623, 8.894, 0.593], [7.055, 0.141, 10.939], [4.686, 2.698, 7.116], [9.917, 2.39, 0.37], [10.82, 8.225, 8.731], [5.972, 0.086, 8.111], [5.472, 11.091, 2.699], [6.935, 4.693, 6.669], [4.236, 6.198, 7.165], [3.799, 4.353, 2.196], [7.971, 1.34, 2.172], [0.217, 4.036, 4.294], [7.641, 2.749, 4.744], [10.698, 0.33, 3.769], [3.781, 8.508, 4.042], [2.219, 2.658, 6.563], [3.614, 10.609, 8.736], [8.593, 8.739, 10.588], [6.492, 5.041, 2.854], [4.261, 5.011, 10.985], [8.73, 7.397, 2.619], [6.029, 8.712, 6.779], [5.005, 2.258, 3.692], [8.474, 0.387, 6.848], [10.369, 5.543, 7.989], [2.41, 1.995, 3.881], [8.991, 6.243, 5.416], [6.048, 8.466, 10.114], [8.034, 7.339, 8.088], [1.881, 4.964, 7.834]]}}, "run_times": ["melt and quench on the learned potential PET-MAD-S 1.6 (with VASP's single points, to correct its pressure), 6 runs (97 atoms): 4,872 to 12,311 s each on 4 vCPUs (AMD EPYC, Intel Xeon).", "r²SCAN+rVV10 relaxation in VASP, 6 runs (97 atoms): 567 to 5,102 s each on 16 vCPUs (AMD EPYC, Intel Xeon).", "r²SCAN response to a field in VASP, 4 runs (97 atoms): 1,496 to 4,645 s each on 16 vCPUs (AMD EPYC, Intel Xeon).", "r²SCAN+rVV10 force constants in VASP, 4 runs (97 atoms): 1,140 to 1,672 s each on 16 vCPUs (AMD EPYC, Intel Xeon).", "r²SCAN+rVV10 elastic constants in VASP, 6 runs (97 atoms): 1,439 to 3,985 s each on 16 vCPUs (AMD EPYC, Intel Xeon).", "HSE06 levels in VASP, 4 runs (97 atoms): 322 to 660 s each on 16 vCPUs (AMD EPYC, Intel Xeon).", "r²SCAN optical spectrum in VASP, 4 runs (97 atoms): 1,257 to 1,383 s each on 16 vCPUs (AMD EPYC)."]}